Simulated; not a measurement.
{"formula": "Pb2Pa2S7", "space_group": "Imm2", "property": "refractive index and optical absorption", "method": {"name": "r²SCAN by independent particles, moved to HSE06's gap, without excitons, local fields, phonons or spin–orbit coupling", "program": "dft", "known_error": "In our tests on 54 crystals with direct gaps over 1.2 eV, it missed the refractive index measured below the gap by 3% on average, while Abbe numbers were about a quarter too high, and absorption near the edge was often only half the measured."}, "notes": ["If p, d or f levels of Pb and Pa form a band edge, spin–orbit coupling mixes them, which can brighten a weak or forbidden transition, though not one that parity forbids, and can shrink the spread between polarisations. r²SCAN misplaces the f levels of Pa, so the transitions from or to them are unreliable.", "The onsets share the error of HSE06's gap. In our three tests on gaps that end in an empty f level, HSE06 without spin–orbit coupling lay 0 to 1.1 eV above the measured optical gap.", "The remaining notes are on the crystal's structure and ground state.", "Few compounds of Pa have been made, so a missing competing phase is likelier than usual.", "Without spin–orbit coupling, the gap in r²SCAN of a compound of Pb, Bi or Po can be far wider than the real one, as it is in PbTe and Bi₂Te₃.", "With spin–orbit coupling a gap in r²SCAN is usually too narrow, so it needn't be nearer the real one than the gap without."], "caution": "Some of these results are doubtful; see the notes after them.", "values": {"refractive_index_at_long_wavelengths": 3.31, "electronic_permittivity": 11.0, "refractive_index_at_589_nm": 4.16, "refractive_index_at_589_nm_by_polarisation": {"along a": 4.26, "along b": 4.29, "along c": 3.93}, "birefringence_at_long_wavelengths": 0.129, "birefringence_at_589_nm": 0.357, "abbe_number": null, "onset_of_direct_absorption_at_1_per_μm_eV": 1.57, "onset_above_band_gap_eV": 0.21, "onset_of_direct_absorption_at_10_per_μm_eV": 2.17, "direct_absorption_at_589_nm_per_μm": 7.7, "efficiency_of_an_ideal_solar_cell_0.5_μm_thick_by_direct_absorption_percent": 25.6}, "structure": {"cell": {"a": 3.9, "b": 15.024, "c": 8.713}, "sites": [["Pb", "2a", 0, 0, 0], ["Pb", "2b", 0, 0.5, 0.0144], ["Pa", "4d", 0, 0.243, 0.24], ["S", "2a", 0, 0, 0.3032], ["S", "4d", 0, 0.1345, 0.7268], ["S", "4d", 0, 0.3161, 0.9327], ["S", "4d", 0, 0.344, 0.5549]], "relaxed_in": "r²SCAN", "starting_structure": "a calculated one from the Alexandria database"}, "ground_state": {"method": "r²SCAN", "program": "dft", "energy_above_hull_meV_per_atom": 26, "magnetic_order": "none"}, "notes_on_the_results": {"notes": ["Every transition is moved up by 0.69 eV, which makes the least direct gap 1.56 eV, as in HSE06. The band gap in HSE06 is 1.36 eV, and without phonons nothing is absorbed between the two.", "The transition across r²SCAN's least direct gap, at Γ, is weak: its Kane energy 2|p|²/m is 0.31 eV, as a mean over polarisations (0.00 along a, 0.00 along b and 0.94 along c). The first transition at that point whose mean Kane energy is 1 eV or more lies 2.13 eV higher.", "Some polarisation reaches 1 per μm at 1.56 eV, and at 1.90 eV all of them do, a spread of 0.34 eV. By axis, it is first reached at 1.68 eV along a, 1.90 eV along b and 1.56 eV along c.", "Up to 9 eV, the mean ε₂, smoothed by 0.1 eV, has peaks of 14 at 2.7 eV, 10 at 5.2 eV and 9.8 at 6.3 eV.", "Light of 589 nm lies above the direct gap, so the index there is the real part of a complex one, which we haven't tested and which can change fast with the wavelength. The mean index rises by 0.4190 from 656 to 486 nm, for an Abbe number of 7.6, which doesn't count, since the crystal absorbs at or near those wavelengths.", "Sunlight (AM1.5G) offers 34.3 mA/cm² above the band gap of 1.36 eV, of which a film 500 nm thick on a mirror, with no reflection at its front, absorbs 26.3 by direct transitions. With only the radiative loss of a perfect absorber with that gap, a film's efficiency would be 25.6%.", "Spin–orbit coupling, which is left out, narrows the least direct gap by 0.16 eV, and may move the onsets by as much. The absorption at 589 nm could then be much stronger."]}, "run_times": {"this_property": ["HSE06 single point with band energies (11 atoms, 81 k-points, bands at 9 k-points): 6.0 min on 16 vCPUs (Intel Xeon).", "r²SCAN single point with independent-particle optics (11 atoms, 135 k-points, 120 bands, k·p interpolation between the k-points): 1.8 min on 4 vCPUs (Intel Xeon).", "r²SCAN single point with independent-particle optics (11 atoms, 135 k-points, 1 k-point for the optics, 41 empty bands): 57 s on 4 vCPUs (Intel Xeon).", "Together these used 1.8 vCPU-hours."]}}